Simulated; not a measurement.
{"formula": "Ga2O3", "space_group": "C2/m", "property": "a dopant's or impurity's charge states, levels and formation energy", "of": {"defect": "Br on O's site", "site": ["O", "4i", 0.1642, 0, 0.6091]}, "series": ["Guests on O's site in Ga2O3 (C2/m)", "Br on O's site in different crystals"], "results": {"r²SCAN": {"method": {"name": "r²SCAN supercell at one k-point, searched from several starting structures in PBEsol, with more supplied afterwards, corrected for its size, and set against HSE06's band edges, with the energies of the states that are stable or nearly so from a larger supercell of 160 atoms", "program": "VASP 6.6.1 for the supercells and the alignment of the band edges, and our DFT code for the host's permittivities, gap in HSE06 and competing phases, with our own scripts for the search, the relaxations and the size correction", "known_error": "As it's run here, 16 levels of single donors were 0.12 eV from measured ones on average, or 39% of their mean depth. It gave no value for 4 more, which may be the harder ones. The tests of the method as it's run here weren't blind: the calculation, and our rules for which values count, were refined after results on those cases had been seen, though nothing was fitted to them. With earlier builds and no larger supercell, a blind test missed our pass mark on 20 donors, whose depths were 0.15 eV from measured ones on average (75% of the mean depth). Formation energies were checked only for 8 interstitial 3d metals in Si, and were 0.43 eV (16%) from measured ones on average, and mostly too low.", "formation_energies": "They are VASP's, all lowered by 0.16 eV, which is our DFT code's difference from it on single points at a charge of +1, each with its own elements. That is because VASP's PAW files here are lighter."}, "values": {"host_band_gap_in_HSE06_eV": 4.2, "stable_charges": [3, 2, 1, 0], "further_charges_may_be_stable": true, "transition_levels": [{"charges": "+3/+2", "above_valence_band_eV": 0.36, "below_conduction_band_eV": 3.84}, {"charges": "+2/+1", "above_valence_band_eV": 0.46, "below_conduction_band_eV": 3.74}, {"charges": "+1/0", "rests_on": "a hydrogen-like model with r²SCAN's band mass", "above_valence_band_eV": 4.17, "below_conduction_band_eV": 0.03, "kind": "shallow donor"}], "formation_energy_with_fermi_level_at_valence_band_top_eV": {"+3": -1.88, "+2": -1.52, "+1": -1.07, "0": 3.1}, "formation_energy_with_fermi_level_in_mid_gap_eV": 1.03, "growth_for_these_energies": {"favours_the_defect": "most", "chemical_potentials_from_elements_at_0_K_eV": {"Br": -1.22, "O": -3.37}, "in_equilibrium_with": ["solid GaBr₂ from Alexandria", "solid GaO from our own calculations"]}, "unpaired_electrons": {"+3": 0, "+2": 1, "+1": 0}}, "bader_charges": {"method": "Bader's partition of r²SCAN's density in our DFT code, on VASP's structures and spins, in units of e. They are usually much smaller than formal charges.", "by_the_cell's_charge": {"+3": {"guest": 0.29, "atom_that_it_replaces": -1.33, "nearest_neighbours": [{"element": "O", "count": 1, "mean_charge": -0.98, "in_the_perfect_crystal": -1.33}]}, "+2": {"guest": -0.29, "atom_that_it_replaces": -1.33, "nearest_neighbours": [{"element": "Ga", "count": 3, "mean_charge": 1.98, "in_the_perfect_crystal": 2.0}, {"element": "O", "count": 7, "mean_charge": -1.28, "in_the_perfect_crystal": -1.33}]}, "+1": {"guest": -0.54, "atom_that_it_replaces": -1.33, "nearest_neighbours": [{"element": "Ga", "count": 3, "mean_charge": 1.95, "in_the_perfect_crystal": 2.0}, {"element": "O", "count": 5, "mean_charge": -1.32, "in_the_perfect_crystal": -1.33}]}}}, "second_code": {"method": "Our DFT code repeated the stable states in r²SCAN as single points on VASP's structures and spins, with its own PAW files and its own energies of the elements. It then searched each for a lower electronic state, with the spin free and the atoms held. The structures, the band edges, any change in a larger supercell and any hydrogen-like estimate are taken from the first calculation, so those aren't checked.", "levels_above_valence_band": {"(+3/+2)": {"VASP_eV": 0.36, "dft_eV": 0.43, "difference_as_percent_of_the_gap": 1.8}, "(+2/+1)": {"VASP_eV": 0.46, "dft_eV": 0.42, "difference_as_percent_of_the_gap": -0.9}}, "formation_energy_from_the_elements_in_mid_gap": {"VASP_eV": 3.34, "dft_eV": 3.17, "difference_as_percent": -4.9}, "search_by_charge": {"+3": "It found no state more than 0.05 eV lower.", "+2": "It found no state more than 0.05 eV lower.", "+1": "It found no state more than 0.05 eV lower."}}, "g0w0": {"method": "Our DFT code ran G₀W₀ from r²SCAN, without spin–orbit coupling, on the host's own cell, with a k-mesh of 5×3×5, and on the defect's closed shells, with the supercell's 80 sites and one k-point. A closed shell's quasiparticle gives the level with the atoms held, and our own code corrects that for the cell's size, taking its charge as a point. VASP's energy of the relaxation that follows is added where an electron leaves, and subtracted where one arrives. A level that takes several electrons at once is the mean of its steps. These levels weren't converged in the cell's size or checked against measurements, and a d or f level can depend strongly on the functional from which G₀W₀ starts.", "host's_gap_eV": 4.91, "levels": {"(+3/+2)": {"r²SCAN's_level_as_percent_of_HSE06's_gap": 8, "G₀W₀'s_level_above_its_valence_band_eV": 0.65, "as_percent_of_its_gap": 13, "steps": [{"from_charge": 3, "to_charge": 2, "G₀W₀'s_level_with_the_atoms_held_eV": 3.11, "r²SCAN's_relaxation_energy_eV": 2.5, "change_in_a_larger_supercell_eV": 0.04}]}, "(+2/+1)": {"r²SCAN's_level_as_percent_of_HSE06's_gap": 11, "no_value_in_G₀W₀": "Some of the charge went to a band."}}}}, "HSE06": {"method": {"name": "HSE06 supercell at one k-point, with the atoms relaxed from where r²SCAN left them after a search in PBEsol, and from the structures that were supplied afterwards, and corrected for its size, with r²SCAN's changes of energy in a larger supercell of 160 atoms", "program": "Our DFT code, after the semilocal runs in VASP 6.6.1, with our own scripts for the search, the relaxations and the size correction", "known_error": "As it's run here, 19 levels of single donors were 0.10 eV from measured ones on average, or 32% of their mean depth. It gave no value for 1 more, which may be the harder ones. The tests of the method as it's run here weren't blind: the calculation, and our rules for which values count, were refined after results on those cases had been seen, though nothing was fitted to them. With an earlier build of VASP, no larger supercell and the atoms held, a blind test missed our pass mark on 20 donors, whose depths were 0.13 eV from measured ones on average (59% of the mean depth)."}, "values": {"host_band_gap_eV": 4.21, "stable_charges": [3, 1, 0], "further_charges_may_be_stable": true, "transition_levels": [{"charges": "+3/+1", "above_valence_band_eV": 0.45, "below_conduction_band_eV": 3.75}, {"charges": "+1/0", "rests_on": "a hydrogen-like model with r²SCAN's band mass", "above_valence_band_eV": 4.17, "below_conduction_band_eV": 0.03, "kind": "shallow donor"}]}}, "DD-RSH-CAM": {"method": {"name": "DD-RSH-CAM supercell at one k-point, with the atoms relaxed from where r²SCAN left them after a search in PBEsol, and from the structures that were supplied afterwards, and corrected for its size, with r²SCAN's changes of energy in a larger supercell of 160 atoms", "program": "Our DFT code, after the semilocal runs in VASP 6.6.1, with our own scripts for the search, the relaxations and the size correction", "known_error": "As it's run here, 20 levels of single donors were 0.15 eV from measured ones on average, or 50% of their mean depth, and mostly too deep. The tests of the method as it's run here weren't blind: the calculation, and our rules for which values count, were refined after results on those cases had been seen, though nothing was fitted to them. With an earlier build of VASP, no larger supercell and the atoms held, a blind test missed our pass mark on 17 donors, whose depths were 0.19 eV from measured ones on average (79% of the mean depth)."}, "values": {"host_band_gap_eV": 5.72, "stable_charges": [3, 1, 0], "further_charges_may_be_stable": true, "transition_levels": [{"charges": "+3/+1", "above_valence_band_eV": 1.41, "below_conduction_band_eV": 4.31}, {"charges": "+1/0", "rests_on": "a hydrogen-like model with r²SCAN's band mass", "above_valence_band_eV": 5.69, "below_conduction_band_eV": 0.03, "kind": "shallow donor"}]}}}, "formation_energy_from_the_elements_in_mid_gap": {"about": "The guest comes from its element at 0 K, and any atom that it replaces returns to its own, so no compound limits their chemical potentials. The Fermi level is in the middle of HSE06's gap, and each method has its own lowest charge there. The elements have r²SCAN's structures and magnetic orders in each method, but for weak moments and moves worth under 0.05 eV, and any change that r²SCAN found in a larger supercell is added in each, unless the notes on HSE06 say otherwise. Unless it's noted otherwise, the r²SCAN and rev-vdW-DF2 values are VASP's, shifted by our DFT code's difference from it on single points in r²SCAN. The HSE06 value comes from the same code and supercells as its levels, with no dispersion forces. The rev-vdW-DF2 value comes from single points in VASP on r²SCAN's structures and spins, at each charge within 0.5 eV of the lowest in r²SCAN. HSE06's and rev-vdW-DF2's formation energies haven't been checked against measurements.", "r²SCAN": {"program": "VASP, shifted towards our DFT code", "charge": 1, "energy_eV": 3.17}, "HSE06": {"program": "our DFT code", "charge": 1, "energy_eV": 3.03, "by_charge_with_fermi_level_at_valence_band_top_eV": {"+3": 0.02, "+1": 0.93}}, "rev-vdW-DF2": {"program": "VASP, shifted towards our DFT code", "charge": 1, "energy_eV": 3.24}, "agreement": {"on_the_sign": "they agree", "spread_eV": 0.21, "spread_as_percent_of_the_mean_size": 7}}, "explaining_quantities": {"about": "These are for the first supercell, and the charges that came out stable, except those whose energy is only an estimate. Each functional relaxes from the last one's structure, and stops once it's predicted to gain under 8 meV more (16 in r²SCAN, after its first step), so distances may be a few hundredths of an Å off its own minimum, or still the last one's. One k-point can split bonds that should be equal, by as much as 6% for a soft centre in a narrow gap, and so a splitting of that size doesn't show a real distortion. A guest's move off its site may be false too. Orbitals are Kohn–Sham ones at the supercell's one k-point, which misses the band edges, and count from that functional's own valence-band top with no correction for the cell's charge, so they aren't transition levels. The nearest atoms needn't all be bonded.", "host_band_edges_on_r²SCAN's_structure_with_the_mean_potentials_aligned": {"r²SCAN": {"valence_band_top_eV": 0.0, "conduction_band_bottom_eV": 3.0}, "HSE06": {"valence_band_top_eV": -0.86, "conduction_band_bottom_eV": 3.34}}, "host_static_permittivity_in_r²SCAN_principal_values": [10.1, 10.5, 12.4], "r²SCAN": {"moments_and_shares": "within VASP's atomic spheres", "nearest_atoms_of_the_replaced_atom_Å": {"Ga": [1.84, 1.94, 1.95]}, "by_charge": {"+3": {"nearest_atoms_Å": {"O": [1.85], "Ga": [2.57, 2.75]}, "guest_off_its_site_Å": 0.76, "largest_move_of_a_host_atom_Å": 1.23, "the_cell's_moment_μB": 0, "highest_filled_orbital": {"eV": 0.03, "percent_on_the_guest": 6}, "lowest_empty_orbital": {"eV": 2.01, "percent_on_the_guest": 43}}, "+2": {"nearest_atoms_Å": {"Ga": [2.49, 2.5, 2.81], "O": [2.8, 2.82, 2.83, 2.85, 2.89, 3.03, 3.03, 3.06, 3.11]}, "guest_off_its_site_Å": 0.5, "largest_move_of_a_host_atom_Å": 1.32, "the_cell's_moment_μB": 1, "moment_on_the_guest_μB": 0.28, "highest_filled_orbital": {"eV": 0.0, "percent_on_the_guest": 10}, "lowest_empty_orbital": {"eV": 0.33, "percent_on_the_guest": 32}}, "+1": {"nearest_atoms_Å": {"Ga": [2.44, 2.45, 2.45], "O": [2.83, 2.83, 2.91, 2.92, 2.94, 2.99]}, "guest_off_its_site_Å": 0.44, "largest_move_of_a_host_atom_Å": 0.75, "the_cell's_moment_μB": 0, "highest_filled_orbital": {"eV": 0.05, "percent_on_the_guest": 10}, "lowest_empty_orbital": {"eV": 3.89, "percent_on_the_guest": 1}}}}, "HSE06": {"moments_and_shares": "Hirshfeld's and Voronoi's, in our DFT code", "nearest_atoms_of_the_replaced_atom_Å": {"Ga": [1.83, 1.94, 1.94]}, "by_charge": {"+3": {"nearest_atoms_Å": {"O": [1.81], "Ga": [2.59, 2.75]}, "guest_off_its_site_Å": 0.79, "largest_move_of_a_host_atom_Å": 1.21, "the_cell's_moment_μB": 0, "highest_filled_orbital": {"eV": 0.07, "percent_on_the_guest": 15}, "lowest_empty_orbital": {"eV": 3.69, "percent_on_the_guest": 41}}, "+1": {"nearest_atoms_Å": {"Ga": [2.42, 2.46, 2.47], "O": [2.83, 2.83, 2.91, 2.92, 2.96, 2.99]}, "guest_off_its_site_Å": 0.46, "largest_move_of_a_host_atom_Å": 0.74, "the_cell's_moment_μB": 0, "highest_filled_orbital": {"eV": 0.09, "percent_on_the_guest": 17}, "lowest_empty_orbital": {"eV": 5.11, "percent_on_the_guest": 1}}}}, "DD-RSH-CAM": {"moments_and_shares": "Hirshfeld's and Voronoi's, in our DFT code", "nearest_atoms_of_the_replaced_atom_Å": {"Ga": [1.83, 1.94, 1.94]}, "by_charge": {"+3": {"nearest_atoms_Å": {"O": [1.79], "Ga": [2.6, 2.75]}, "guest_off_its_site_Å": 0.84, "largest_move_of_a_host_atom_Å": 1.21, "the_cell's_moment_μB": 0, "highest_filled_orbital": {"eV": 0.16, "percent_on_the_guest": 28}, "lowest_empty_orbital": {"eV": 5.44, "percent_on_the_guest": 39}}, "+1": {"nearest_atoms_Å": {"Ga": [2.42, 2.47, 2.47], "O": [2.87, 2.87, 2.9, 2.92, 2.95, 3.01]}, "guest_off_its_site_Å": 0.49, "largest_move_of_a_host_atom_Å": 0.73, "the_cell's_moment_μB": 0, "highest_filled_orbital": {"eV": 0.15, "percent_on_the_guest": 25}, "lowest_empty_orbital": {"eV": 6.67, "percent_on_the_guest": 1}}}}}, "structure": {"host": {"relaxed_in": "r²SCAN", "relaxed_by": "our DFT code", "cell": {"a": 12.256, "b": 3.04, "c": 5.809, "beta": 103.81}, "sites": [["Ga", "4i", 0.0905, 0, 0.2948], ["Ga", "4i", 0.3413, 0, 0.1856], ["O", "4i", 0.1642, 0, 0.6091], ["O", "4i", 0.1733, 0, 0.0635], ["O", "4i", 0.4963, 0, 0.7562]], "starting_structure": "a measured one from the Crystallography Open Database"}, "defect_in_r²SCAN": {"supercell_vectors_Å": [[7.517, 1.52, -5.638], [-6.128, 7.599, -0.002], [4.74, 7.599, 5.643]], "the_16_nearest_atoms_from_the_guest_by_charge_Å": {"+3": [["O", 1.58, 0.88, -0.39], ["Ga", -0.92, 1.49, 1.89], ["Ga", -1.4, -0.19, -2.36], ["O", 0.42, -0.26, -2.71], ["O", 2.0, -1.8, -0.73], ["Ga", -0.88, -1.92, 1.91], ["O", -2.04, 1.32, -1.55], ["O", -0.49, 2.85, 0.59], ["O", -1.98, -1.68, -1.47], ["O", 1.02, 1.33, 2.47], ["Ga", 2.46, 1.27, 1.32], ["Ga", 2.34, -0.36, -1.97], ["O", 1.03, -1.74, 2.35], ["Ga", -0.95, 2.77, -1.2], ["Ga", 2.4, -1.78, 1.07], ["O", -1.03, -0.21, 3.0]], "+2": [["Ga", -0.64, 1.67, 1.74], ["Ga", -0.63, -1.68, 1.74], ["O", 2.23, 1.5, -0.79], ["Ga", -1.18, 0.01, -2.55], ["O", 2.24, -1.51, -0.8], ["O", -1.75, -1.5, -1.64], ["O", -1.77, 1.52, -1.64], ["O", 0.67, -0.01, -2.81], ["O", 1.3, -1.55, 2.26], ["O", -0.77, 0.01, 2.93], ["O", 1.31, 1.54, 2.3], ["O", -0.22, 3.07, 0.47], ["O", -0.26, -3.1, 0.47], ["O", -2.48, 1.54, 1.25], ["O", -2.47, -1.54, 1.27], ["Ga", 2.67, -1.53, 0.99]], "+1": [["Ga", -1.1, 0.0, -2.19], ["Ga", -0.77, 1.68, 1.61], ["Ga", -0.75, -1.68, 1.61], ["O", 2.17, -1.52, -0.97], ["O", 2.17, 1.53, -0.97], ["O", 1.19, -1.56, 2.15], ["O", 1.19, 1.57, 2.16], ["O", -0.87, 0.01, 2.81], ["O", 0.56, 0.0, -2.94], ["O", -1.88, -1.57, -1.83], ["O", -1.89, 1.58, -1.83], ["Ga", 2.54, -1.53, 0.83], ["Ga", 2.54, 1.55, 0.84], ["O", -0.34, 3.07, 0.31], ["O", -0.35, -3.09, 0.32], ["O", -2.58, -1.54, 1.08]]}}}, "notes": {"on all the methods": ["Charges from +3 to −1 were calculated, in a supercell of 80 atoms whose images lie 9.5 Å apart. There, at one mean-value k-point, away from Γ, VASP relaxed 68 defect structures with PBEsol, and then, with r²SCAN, the best at each charge that the defect held. A relaxation stops, often at its first step in the second functional, once it is predicted to gain under 4 meV more in the first or 8 meV in the second (16 after its first step), and that gain is counted. One that runs out of steps may have up to 50 meV left. The size correction (after Kumagai and Oba) uses a static permittivity of 10.1 to 12.5 by axis. Of the structures in PBEsol, 8 began from random distortions on the reported site, at charges of +2 and +1. Where PBEsol left other forms near the best there, the lowest few were relaxed in r²SCAN too. That stage found no clearly lower state that is counted. After all that, two more structures on the reported site were supplied, since other runs of ours suggested a lower state or a further stable charge. At +3 and +2 there were two from a separate search of ours for the same defect, in r²SCAN and HSE06, whose moves of the atoms were copied from a wider supercell. Each was relaxed in r²SCAN in the first supercell and, if it was sound there, in the larger one, which decides. At +3 it gave the only state that the defect holds by itself in r²SCAN. At +2 it gave no clearly lower state that is counted in r²SCAN. No such find was supplied at other charges, whose changes in the larger supercell stay as they were. Any other site is compared with this one as it was before those finds. Each of three sites of O had its own search through the charges. The numbers here are for the site O1, on which the defect costs least in r²SCAN, to within 0.05 eV, at a charge of +1.", "The levels on the other sites are only for information, and are from r²SCAN's energies in the first supercell, counted from HSE06's valence-band top. On O2 it costs 0.79 eV more in mid-gap, and has (+1/0) shallow, about 0.03 eV from the conduction-band bottom by a hydrogen-like model. On O3 it costs 1.07 eV more in mid-gap, and has (+3/+2) at 0.06 eV; (+2/+1) at 0.69 eV; (+1/0) shallow, about 0.03 eV from the conduction-band bottom by a hydrogen-like model.", "Only the nearest neighbours are listed, so longer bonds may be left out.", "An element's sites are numbered in the order in which the structure lists them.", "Every value leaves out spin–orbit coupling, which in r²SCAN hardly changes the host's gap.", "The host was relaxed with its symmetry kept. On a coarser k-mesh that both codes took, VASP's gap with the supercell's PAW files differs from our DFT code's in HSE06 by −0.022 eV (−0.5%), and in DD-RSH-CAM by −0.020 eV (−0.4%).", "DD-RSH-CAM's share of exact exchange comes from the electronic permittivity in r²SCAN, and wasn't made self-consistent. Fitted to the screening in the random-phase approximation on r²SCAN's bands, its inverse range is 1.48 Å⁻¹.", "The search can still miss a lower structure. In 91 settled defects of a random sample, twelve further random starting structures at each charge that they held lowered the least energy at some Fermi level by over 0.1 eV in 11, in r²SCAN's first supercell. The median of those falls was 0.4 eV (17% of the gap), and the largest 1.9 eV. Counting unstable charges too, 27 of 424 states fell by over 0.1 eV. This record's values include no such further random structures.", "To scale any error here, 0.1 eV is 2.4% of this crystal's gap in HSE06. The tests and other runs of ours that the methods' notes cite mostly used earlier builds of the programs."], "on r²SCAN": ["Aligned by the mean electrostatic potential, HSE06's valence-band top lies 0.86 eV below r²SCAN's, and its conduction-band bottom 0.34 eV above r²SCAN's, whose gap is 3.00 eV with the supercell's settings. Unless it is said below, a deep level stays put while those edges move, so its depth changes by that edge's shift.", "With r²SCAN, VASP also relaxed the states that are stable or nearly so in a larger supercell, of 160 atoms whose images lie 12.2 Å apart, and corrected them likewise. That changed their energies by +0.11 eV at +3, +0.14 eV at +2 and +0.04 eV at +1. The results include those changes, while the structures and the relaxation that follows a capture are the first cell's. Any other charge takes the change of the nearest one that was repeated. Counting from the valence-band top, the first cell alone gave (+3/+2) at 0.32 eV; (+2/+1) at 0.56 eV; (+1/0) shallow, about 0.03 eV from the conduction-band bottom by a hydrogen-like model. A still larger cell might move (+2/+1) by up to as much again, either way.", "The level (+1/0) is shallow: no deeper state of its electron was found by a search that began in PBEsol, and a hydrogen-like model with a calculated band mass of 0.26 free-electron masses binds it by roughly 0.03 eV.", "At a charge of +1, it has 3 Ga at 2.45 Å and 5 O at 2.83 to 2.94 Å, where O had 3 Ga at 1.83 to 1.94 Å and 3 O at 2.62 to 2.84 Å, and lies 0.4 Å off the site, and one Ga atom has moved 0.8 Å away from the defect's site. At a charge of +2, with one unpaired electron and 43% of the atoms' spin on one Br and one O, it has 3 Ga at 2.49 to 2.81 Å and 7 O at 2.80 to 3.03 Å, where O had 3 Ga at 1.83 to 1.94 Å and 4 O at 2.62 to 2.95 Å, and lies 0.5 Å off the site, and one Ga atom has moved 1.3 Å away from the defect's site. At a charge of +3, it has 1 O at 1.85 Å, where O had 3 Ga at 1.83 to 1.94 Å (of which 3 Ga are now 2.57 to 2.85 Å away), and lies 0.8 Å off the site, and one Ga atom has moved 1.2 Å away from the defect's site.", "Of that relaxation, 0.24 eV is the correction for the cell's size, mostly for the ions' polarisation beyond it. The motion and its forces are only those within the cell. By the forces that set off that motion, the phonons' mean energy is 41 meV, and so the Huang–Rhys factor is 17. That makes the band 0.40 eV wide at half its height in the cold, and 0.50 eV at 300 K. The two states' parabolas cross 3.2 eV up, which is the classical barrier to capture without light. Any error in HSE06's gap passes into these energies. Stiff modes rule the phonons' mean energy, so the Huang–Rhys factor is a lower bound. In our tests of an earlier version of this method in GaN, emission peaks were 0.15 to 0.9 eV too low, or 4 to 26% of its gap.", "The study stops at a charge of +3, though the defect may have more electrons to lose. So a level may be missing, and the formation energy too high where the Fermi level is low. At a charge of −1 the extra electrons spread widely from each of the search's usual starting structures that settled in PBEsol, whose conduction band lies too low. So four distorted starting structures were relaxed again at a k-point where that band lies 1.19 eV higher. None gave a settled structure with those electrons localised in the gap. A DX centre isn't ruled out.", "Br₂ and O₂ are taken as no richer than at 1000 K and 1 bar, and all else is at 0 K. With the Fermi level less than 1.07 eV above the valence-band top its energy is below zero, so it would form until it had pushed the Fermi level back.", "The size correction reaches 1.8 eV in the first supercell, so the energy at a charge of +3 is less sure. The level (+3/+2) lies inside r²SCAN's own valence band, and would leave the gap if it moved with that edge to HSE06's. The level (+2/+1) lies inside r²SCAN's own valence band, and would leave the gap if it moved with that edge to HSE06's. By this method, the last hole at a charge of +3 and +2 is bound hardly more deeply, if at all, than one that traps itself in the perfect crystal, which gains 0.68 eV with its self-interaction avoided. So it may belong or pass to the host, and those charges may not be stable. The charge +2 is stable by only 0.05 eV, which is within this method's error, so it may not be stable at all. HSE06 often makes so wide a gap too narrow, by a few tenths of an eV or, in the widest, by over 2 eV, so levels may lie further from one edge or both than is given, and one just inside the true gap may be missed. The edges' error also passes into the formation energies of charged states, and of those with a shallow or localised carrier.", "The chemical potentials rest on energies at 0 K in r²SCAN, by our DFT code, of the elements, the host and any competing phases, each relaxed within its symmetry and searched for lower magnetic states in small cells. Those phases were picked from lists of known and predicted crystals by earlier calculations and learned potentials' estimates, so one may have been missed. Unmeasured cells that seem to be only the host with a little of the guest weren't counted.", "The potentials depend on a compound of which our lists have no measured structure. If it isn't really so stable, the defect would usually cost less."], "on HSE06": ["Our DFT code then relaxed the perfect cell and five of the defect's structures in HSE06, on the same lattice. The perfect cell's atoms moved by up to 0.02 Å, which gained 0.03 eV, and the defect's structures were given the same moves beforehand. The valence-band top and the gap of 4.21 eV are HSE06's by our DFT code for the crystal's own cell, whose atoms were relaxed likewise, but on a k-mesh and with its symmetry kept. That widened the gap by 0.01 eV.", "At each structure's end our DFT code searched for a lower electronic state, with the net spin free. The atoms were held in that search, so it can miss a state that is lower only once they have moved. For the states that count it found none more than 0.03 eV lower.", "Last, this hybrid relaxed the defect straight from each supplied structure. At +3 and +2 that gave the state that counts, whose gain on relaxing is from there.", "With r²SCAN, VASP also relaxed the states that are stable or nearly so in a larger supercell, of 160 atoms whose images lie 12.2 Å apart, and corrected them likewise. That changed their energies by +0.11 eV at +3, +0.14 eV at +2 and +0.04 eV at +1. HSE06 wasn't run in that cell, and its energies at those charges are given the same changes. A still larger cell might move a level by up to as much again, either way. Any other charge takes the change of the nearest one that was repeated. But the hybrid's state takes +0.05 eV at +2 instead, which is r²SCAN's change for another of its structures or spins.", "As the Fermi level rises through the gap, the defect's charge goes from +3 to +1, then 0. (+3/+1) lies 0.45 eV above the valence-band top and 3.75 eV below the conduction-band bottom. It takes more than one electron at once (negative U), and there the charge +2 lies 0.23 eV higher. (+1/0) is shallow: no deeper state of its electron was found, and a hydrogen-like model with a calculated band mass of 0.26 free-electron masses binds it by roughly 0.03 eV. No negative state was found to be stable in the gap.", "Counting from the valence-band top, the study from r²SCAN's energies, in HSE06's gap of 4.20 eV on r²SCAN's structure, has (+3/+2) at 0.36 eV; (+2/+1) at 0.46 eV; (+1/0) shallow, about 0.03 eV from the conduction-band bottom by a hydrogen-like model.", "At a charge of +1, it has 3 Ga at 2.42 to 2.47 Å and 4 O at 2.83 to 2.92 Å, where O had 3 Ga at 1.83 to 1.94 Å and 2 O at 2.85 Å, and lies 0.5 Å off the site, and one Ga atom has moved 0.7 Å away from the defect's site. At a charge of +3, it has 1 O at 1.81 Å, where O had 3 Ga at 1.83 to 1.94 Å (of which 3 Ga are now 2.59 to 2.89 Å away), and lies 0.8 Å off the site, and one Ga atom has moved 1.2 Å away from the defect's site.", "In HSE06 some of the charge is in a band at a charge of 0, so that state is left out.", "The defect's own relaxation in HSE06 gained 0.73 eV at +3, 0.28 eV at +2 and 0.02 eV at +1.", "The following capture's numbers are only for information, and aren't settled, since one of its two states isn't counted as stable. At a charge of +3 the defect can capture an electron from the conduction-band bottom, which frees 3.53 eV. The atoms then move, by 5.1 amu^½ Å in mass-weighted distance, and give 2.49 eV to phonons, so the emission peaks at 1.04 eV. Of that relaxation, 0.21 eV is the correction for the cell's size, mostly for the ions' polarisation beyond it. The motion and its forces are only those within the cell. By the forces that set off that motion, the phonons' mean energy is 59 meV, and so the Huang–Rhys factor is 42. That makes the band 0.90 eV wide at half its height in the cold, and 1.00 eV at 300 K. The two states' parabolas cross 0.11 eV up, which is the classical barrier to capture without light. Any error in HSE06's gap passes into these energies. This capture is at the level (+3/+2), 0.68 eV above the valence-band top and 3.53 eV below the conduction-band bottom. That isn't among the levels above, since the state at a charge of +2 misses being stable by 0.23 eV where it comes nearest.", "The study stops at a charge of +3, though the defect may have more electrons to lose. So a level may be missing where the Fermi level is low. At a charge of −1 the extra electrons spread widely from each of the search's usual starting structures that settled in PBEsol, whose conduction band lies too low. So four distorted starting structures were relaxed again at a k-point where that band lies 1.19 eV higher. None gave a settled structure with those electrons localised in the gap. A DX centre isn't ruled out.", "These further numbers aren't settled. A state at a charge of 0 isn't counted, since some of the charge is in a band. If it is counted, then by HSE06's own states, at +3, +2, +1 and 0, (+1/0) lies 0.61 eV inside the conduction band. The energy of so spread an electron depends on the cell. At its one k-point, the perfect crystal's lowest empty level lies 0.87 eV above the conduction-band bottom, and the electron gains up to 0.16 eV by exchange with itself.", "A shallow level's depth isn't the hybrid's own, since the model takes the mass and permittivity that the study in r²SCAN used. In the study in r²SCAN, the last hole at a charge of +3 is bound hardly more deeply, if at all, than one that traps itself in the perfect crystal, which gains 0.68 eV with its self-interaction avoided. So it may belong or pass to the host, and that charge may not be stable. HSE06 often makes so wide a gap too narrow, by a few tenths of an eV or, in the widest, by over 2 eV, so levels may lie further from one edge or both than is given, and one just inside the true gap may be missed."], "on DD-RSH-CAM": ["Our DFT code then relaxed the perfect cell and five of the defect's structures in DD-RSH-CAM, on the same lattice. The perfect cell's atoms moved by up to 0.06 Å, which gained 0.18 eV, and the defect's structures were given the same moves beforehand. The valence-band top and the gap of 5.72 eV are DD-RSH-CAM's by our DFT code for the crystal's own cell, whose atoms were relaxed likewise, but on a k-mesh and with its symmetry kept. That widened the gap by 0.04 eV. DD-RSH-CAM's share of exact exchange falls from 100% at short range to 26% at long range, which is the inverse of the crystal's electronic permittivity, and is half way between at 0.3 Å.", "At each structure's end our DFT code searched for a lower electronic state, with the net spin free. The atoms were held in that search, so it can miss a state that is lower only once they have moved. For the states that count it found none more than 0.03 eV lower.", "Last, this hybrid relaxed the defect straight from each supplied structure. At +3 and +2 that gave the state that counts, whose gain on relaxing is from there.", "With r²SCAN, VASP also relaxed the states that are stable or nearly so in a larger supercell, of 160 atoms whose images lie 12.2 Å apart, and corrected them likewise. That changed their energies by +0.11 eV at +3, +0.14 eV at +2 and +0.04 eV at +1. DD-RSH-CAM wasn't run in that cell, and its energies at those charges are given the same changes. A still larger cell might move a level by up to as much again, either way. Any other charge takes the change of the nearest one that was repeated. But the hybrid's state takes +0.05 eV at +2 instead, which is r²SCAN's change for another of its structures or spins.", "As the Fermi level rises through the gap, the defect's charge goes from +3 to +1, then 0. (+3/+1) lies 1.41 eV above the valence-band top and 4.31 eV below the conduction-band bottom. It takes more than one electron at once, but there the charge +2 lies 0.01 eV higher, so near that a negative U isn't shown. (+1/0) is shallow: no deeper state of its electron was found, and a hydrogen-like model with a calculated band mass of 0.26 free-electron masses binds it by roughly 0.03 eV. No negative state was found to be stable in the gap.", "Counting from the valence-band top, the study from r²SCAN's energies, in HSE06's gap of 4.2 eV, has (+3/+2) at 0.36 eV; (+2/+1) at 0.46 eV; (+1/0) shallow, about 0.03 eV from the conduction-band bottom by a hydrogen-like model.", "At a charge of +1, it has 3 Ga at 2.42 to 2.47 Å and 4 O at 2.87 to 2.92 Å, where O had 3 Ga at 1.83 to 1.93 Å and 2 O at 2.85 Å, and lies 0.5 Å off the site, and one Ga atom has moved 0.7 Å away from the defect's site. At a charge of +3, it has 1 O at 1.79 Å, where O had 3 Ga at 1.83 to 1.93 Å (of which 3 Ga are now 2.60 to 2.91 Å away), and lies 0.8 Å off the site, and one Ga atom has moved 1.2 Å away from the defect's site.", "In DD-RSH-CAM some of the charge is in a band at a charge of 0, so that state is left out.", "The defect's own relaxation in DD-RSH-CAM gained 0.90 eV at +3, 0.36 eV at +2 and 0.06 eV at +1.", "The following capture's numbers are only for information, and aren't settled, since one of its two states isn't counted as stable. At a charge of +3 the defect can capture an electron from the conduction-band bottom, which frees 4.31 eV. The atoms then move, by 5.8 amu^½ Å in mass-weighted distance, and give 2.92 eV to phonons, so the emission peaks at 1.38 eV. Of that relaxation, 0.22 eV is the correction for the cell's size, mostly for the ions' polarisation beyond it. The motion and its forces are only those within the cell. By the forces that set off that motion, the phonons' mean energy is 58 meV, and so the Huang–Rhys factor is 50. That makes the band 0.97 eV wide at half its height in the cold, and 1.08 eV at 300 K. The two states' parabolas cross 0.16 eV up, which is the classical barrier to capture without light. Any error in DD-RSH-CAM's gap passes into these energies. This capture is at the level (+3/+2), 1.42 eV above the valence-band top and 4.31 eV below the conduction-band bottom. That isn't among the levels above, since the state at a charge of +2 misses being stable by 0.01 eV where it comes nearest. In that state, with one unpaired electron and 82% of the atoms' spin on one O, it has 3 Ga at 2.44 to 2.58 Å and 5 O at 2.68 to 2.96 Å, where O had 3 Ga at 1.83 to 1.93 Å and 2 O at 2.85 Å, and lies 0.6 Å off the site, and one Ga atom has moved 0.8 Å away from the defect's site.", "The study stops at a charge of +3, though the defect may have more electrons to lose. So a level may be missing where the Fermi level is low. At a charge of −1 the extra electrons spread widely from each of the search's usual starting structures that settled in PBEsol, whose conduction band lies too low. So four distorted starting structures were relaxed again at a k-point where that band lies 1.19 eV higher. None gave a settled structure with those electrons localised in the gap. A DX centre isn't ruled out.", "These further numbers aren't settled. A state at a charge of 0 isn't counted, since some of the charge is in a band. If it is counted, then by DD-RSH-CAM's own states, at +3, +2, +1 and 0, (+1/0) lies 0.29 eV inside the conduction band. The energy of so spread an electron depends on the cell. At its one k-point, the perfect crystal's lowest empty level lies 0.91 eV above the conduction-band bottom, and the electron gains up to 0.50 eV by exchange with itself.", "A shallow level's depth isn't the hybrid's own, since the model takes the mass and permittivity that the study in r²SCAN used. In the study in r²SCAN, the last hole at a charge of +3 is bound hardly more deeply, if at all, than one that traps itself in the perfect crystal, which gains 0.68 eV with its self-interaction avoided. So it may belong or pass to the host, and that charge may not be stable. In our tests on oxides of Zn, Cd or main-group metals, DD-RSH-CAM's gap was usually wider than the measured one, in nine of them by 0.7 eV on average. So this gap may be too wide, and levels may lie nearer one edge or both than is given."]}, "run_times": ["HSE06 single point, with a search for lower states, in our DFT code, 2 runs (80 atoms): 228 to 877 s each on 8 vCPUs (AMD EPYC, Intel Xeon).", "HSE06 relaxation, with a search for lower states, in our DFT code, 3 runs (80 atoms): 163 to 601 s each on 8 vCPUs (AMD EPYC).", "HSE06 band edges of the host in our DFT code (10 atoms): 18 s on 16 vCPUs (AMD EPYC).", "HSE06 relaxation of the host's own cell in our DFT code (10 atoms): 97 s on 8 vCPUs (Intel Xeon).", "HSE06 band edges of the host in our DFT code (10 atoms): 29 s on 8 vCPUs (AMD EPYC).", "HSE06 relaxation, with a search for lower states, in our DFT code, 3 runs (80 atoms): 19 to 31 s each on one H100.", "DD-RSH-CAM single point, with a search for lower states, in our DFT code, 2 runs (80 atoms): 378 to 519 s each on 8 vCPUs (AMD EPYC).", "DD-RSH-CAM relaxation, with a search for lower states, in our DFT code, 3 runs (80 atoms): 300 to 1,573 s each on 8 vCPUs (AMD EPYC).", "DD-RSH-CAM band edges of the host in our DFT code (10 atoms): 24 s on 16 vCPUs (AMD EPYC).", "DD-RSH-CAM relaxation of the host's own cell in our DFT code (10 atoms): 240 s on 8 vCPUs (Intel Xeon).", "DD-RSH-CAM band edges of the host in our DFT code (10 atoms): 210 s on 8 vCPUs (Intel Xeon).", "DD-RSH-CAM relaxation, with a search for lower states, in our DFT code, 3 runs (80 atoms): 26 to 40 s each on one H100.", "HSE06 single point of a reference in our DFT code, 2 runs (2 to 4 atoms): 10 to 15 s each on 8 vCPUs (AMD EPYC).", "r²SCAN single point, with a search for lower states, in our DFT code, 4 runs (80 atoms): 41 to 85 s each on 8 vCPUs (AMD EPYC).", "r²SCAN single point of a reference in our DFT code, 2 runs (2 to 4 atoms): 4 to 9 s each on 8 vCPUs (AMD EPYC, Intel Xeon).", "G₀W₀ of the host in our DFT code (10 atoms): 16 s on 16 vCPUs (AMD EPYC).", "G₀W₀ of a doped supercell in our DFT code, 2 runs (80 atoms): 45 to 51 s each on 16 vCPUs (AMD EPYC, Intel Xeon)."]}